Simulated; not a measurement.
{"material": "amorphous Ba₀.₇Sc₀.₃O₁.₁₅ on GaN", "family": "amorphous insulators on GaN and silicon carbide", "design": {"channel": "GaN", "host": "Ba", "guest": "Sc", "share": 0.3, "nitrogen": 0}, "what": "one cell of amorphous Ba₀.₇Sc₀.₃O₁.₁₅", "formula": "Ba32Sc14O53", "method": "Quenched from the melt with the learned potential PET-MAD, which also gave the vibrations, and relaxed with its cell in r²SCAN (our DFT code). The gap with vibrations is from one snapshot, so its difference from the gap at rest is noisy. A gap is at Γ. It passes over one filled level for every 20 anions, and up to as many empty ones that are spread over fewer than ten atoms. Our DFT code is version 0.2.0, and VASP is version 6.6.1, in our patched build r10. PET-MAD gives forces in two ways, as the gradient of its energy and by a quicker direct prediction, which needn't agree with it. This cell was quenched with the gradient, and the glasses in the method's own check against measurements with the direct forces. The optical permittivity is from r²SCAN in VASP.", "check_against_measurements": {"summary": "Barriers for holes were compared with 18 photoemission values from three groups, mostly of simple oxides on GaN. A change of insulator within one group's values was 0.63 eV off, against 1.03 eV for predicting no change, but among the metal oxides alone it was hardly better than predicting no change. Barriers for electrons failed the same check (1.6 eV off, no better than no change), and oxynitrides, the interface's own dipole and the other properties are unchecked.", "properties": {"barrier for holes": {"bar": "missed, with an error in a change of 0.63 eV, where 0.5 was allowed and predicting no change gives 1.03", "least_change_taken_as_resolved": "0.65 eV"}}, "failed": {"barrier for electrons": "an error in a change of 1.63 eV, against a bar of 0.50 and 1.60 for predicting no change"}}, "known_limit": "Against 12 measured cases on GaN and SiC, ten of this method's conduction edges were within about 0.8 eV, as often high as low. MgO's was about 3 eV too low, and that of an oxide of Al and Ti 1.5 eV too high. So a change in the barrier for electrons between insulators was no better than predicting none.", "caveats": ["By our own rule, a cell is partly crystallised if its cations' strongest Bragg peak is over half a perfect crystal's. Glassy ones have 0.15 to 0.4 of it, and some lie between.", "The hybrid's gaps of these glasses can miss those of real films by about 2 eV either way. Silica's is 9.9 eV against a measured 8.9 (Afanas'ev and Stesmans, 2000), and MgO's barriers on GaN are 2.3 eV for holes and 0.1 for electrons, against a measured 1.2 and 2.8 (Supardan and colleagues, 2019)."], "quench_ps": 13.8, "partly_crystallised": false, "density_g_cm3": 4.745, "optical_permittivity_zz": 3.54, "gap_ev": {"r2scan": 2.956, "hse06": 3.834, "dielectric_dependent_pbe0": 4.823, "dielectric_dependent_pbe0_with_vibrations": 4.495}, "cations": {"Ba": {"anions_around": 5.5, "median_bond_angstrom": 2.712}, "Sc": {"anions_around": 4.286, "median_bond_angstrom": 2.006}}, "largest_force_left_ev_angstrom": 0.082, "structure_from_learned_potential": {"lattice_angstrom": [[12.919, 0.0, 0.0], [0.0, 12.919, 0.0], [0.0, 0.0, 12.919]], "sites_fractional": [["Ba", 0.4166, 0.3815, 0.4114], ["O", 0.4899, 0.3265, 0.7768], ["O", 0.2118, 0.0931, 0.2528], ["Sc", 0.9186, 0.4422, 0.7803], ["Ba", 0.3027, 0.2464, 0.1741], ["Ba", 0.5266, 0.0975, 0.8256], ["Ba", 0.7729, 0.0069, 0.9051], ["Ba", 0.4449, 0.9888, 0.0681], ["O", 0.4825, 0.6333, 0.7141], ["O", 0.7275, 0.7763, 0.3039], ["O", 0.3346, 0.7993, 0.9679], ["Ba", 0.0918, 0.4746, 0.5577], ["O", 0.2332, 0.9972, 0.5046], ["Sc", 0.1027, 0.6088, 0.1945], ["O", 0.623, 0.3707, 0.9655], ["Ba", 0.3855, 0.748, 0.5923], ["Ba", 0.5772, 0.1514, 0.4173], ["O", 0.3842, 0.4633, 0.9236], ["Ba", 0.5918, 0.9237, 0.6177], ["Sc", 0.0972, 0.6462, 0.7831], ["O", 0.0983, 0.5686, 0.3453], ["O", 0.2637, 0.0376, 0.9888], ["Sc", 0.5673, 0.2337, 0.1429], ["O", 0.2332, 0.6772, 0.1505], ["Sc", 0.2643, 0.1691, 0.9234], ["Ba", 0.8194, 0.1263, 0.1766], ["Sc", 0.2019, 0.752, 0.0183], ["O", 0.1504, 0.7668, 0.7073], ["Ba", 0.8383, 0.0069, 0.5559], ["Ba", 0.0287, 0.1983, 0.7858], ["Ba", 0.1315, 0.8402, 0.5228], ["O", 0.5673, 0.6266, 0.196], ["Sc", 0.7169, 0.3519, 0.3857], ["O", 0.9197, 0.9413, 0.1543], ["Ba", 0.1833, 0.4513, 0.9445], ["Ba", 0.0933, 0.1093, 0.4167], ["O", 0.6648, 0.2707, 0.2622], ["Ba", 0.4929, 0.7736, 0.8629], ["O", 0.9428, 0.5986, 0.7798], ["O", 0.2731, 0.7289, 0.4253], ["Ba", 0.9131, 0.8145, 0.3126], ["O", 0.1021, 0.8697, 0.0061], ["O", 0.6712, 0.9848, 0.432], ["O", 0.1668, 0.5181, 0.7429], ["O", 0.7834, 0.2484, 0.4837], ["Ba", 0.7957, 0.7403, 0.7992], ["Ba", 0.6407, 0.6107, 0.3774], ["Sc", 0.9256, 0.2688, 0.5447], ["O", 0.9825, 0.2279, 0.1741], ["O", 0.4683, 0.1392, 0.2069], ["Sc", 0.9767, 0.2934, 0.0308], ["Sc", 0.749, 0.2762, 0.936], ["Ba", 0.9233, 0.5648, 0.0014], ["O", 0.9718, 0.1396, 0.6029], ["O", 0.8456, 0.3787, 0.0536], ["Ba", 0.62, 0.5143, 0.8213], ["Ba", 0.4113, 0.5434, 0.1086], ["O", 0.964, 0.3621, 0.66], ["O", 0.1222, 0.647, 0.9354], ["O", 0.7049, 0.177, 0.8245], ["Sc", 0.6162, 0.8699, 0.349], ["O", 0.7818, 0.4719, 0.3215], ["O", 0.4161, 0.9097, 0.7231], ["O", 0.6675, 0.6529, 0.9383], ["O", 0.7783, 0.3957, 0.8071], ["O", 0.9796, 0.9369, 0.4436], ["Ba", 0.655, 0.2819, 0.6649], ["O", 0.4753, 0.3582, 0.1288], ["Ba", 0.97, 0.3977, 0.2776], ["Ba", 0.3534, 0.0191, 0.3457], ["O", 0.7601, 0.9119, 0.7188], ["Ba", 0.6704, 0.7784, 0.0938], ["O", 0.6791, 0.1732, 0.0494], ["Ba", 0.3636, 0.4793, 0.7128], ["O", 0.4119, 0.202, 0.9679], ["O", 0.3799, 0.1905, 0.436], ["O", 0.0291, 0.3137, 0.4464], ["Ba", 0.3997, 0.7426, 0.2708], ["O", 0.5904, 0.932, 0.9456], ["O", 0.9002, 0.1819, 0.9585], ["Ba", 0.3415, 0.1133, 0.6164], ["O", 0.151, 0.2457, 0.9979], ["O", 0.0686, 0.4825, 0.118], ["O", 0.3517, 0.5325, 0.2982], ["O", 0.0015, 0.3862, 0.8936], ["Sc", 0.9644, 0.8309, 0.0594], ["O", 0.6006, 0.3998, 0.4673], ["O", 0.8505, 0.8079, 0.9653], ["Ba", 0.6812, 0.4619, 0.1326], ["O", 0.5219, 0.8916, 0.2286], ["O", 0.2204, 0.134, 0.7817], ["Ba", 0.0981, 0.0574, 0.1019], ["O", 0.986, 0.7021, 0.1493], ["O", 0.5292, 0.786, 0.4452], ["Sc", 0.4741, 0.3403, 0.9312], ["O", 0.5507, 0.113, 0.619], ["Sc", 0.2481, 0.5826, 0.3941], ["Ba", 0.2349, 0.9199, 0.8224], ["O", 0.2827, 0.4937, 0.5148]]}, "structure_after_r2scan": {"lattice_angstrom": [[12.849, 1.065, 0.039], [1.065, 12.874, 0.651], [0.039, 0.651, 12.541]], "sites_fractional": [["Ba", 0.4457, 0.3367, 0.5676], ["O", 0.5204, 0.3485, 0.7689], ["O", 0.2146, 0.9494, 0.285], ["Sc", 0.9017, 0.4359, 0.7905], ["Ba", 0.3038, 0.3123, 0.2635], ["Ba", 0.5366, 0.1337, 0.7977], ["Ba", 0.7816, 0.9889, 0.9155], ["Ba", 0.4905, 0.0457, 0.0711], ["O", 0.5496, 0.7352, 0.7315], ["O", 0.7094, 0.7588, 0.321], ["O", 0.2726, 0.7659, 0.8349], ["Ba", 0.112, 0.4669, 0.5497], ["O", 0.2385, 0.9439, 0.5509], ["Sc", 0.1389, 0.6045, 0.2032], ["O", 0.5935, 0.3716, 0.9953], ["Ba", 0.4121, 0.8061, 0.5811], ["Ba", 0.5778, 0.1566, 0.4059], ["O", 0.3696, 0.4949, 0.8988], ["Ba", 0.6086, 0.9461, 0.6344], ["Sc", 0.0506, 0.6275, 0.7631], ["O", 0.1548, 0.615, 0.3634], ["O", 0.3129, 0.9992, 0.0115], ["Sc", 0.5562, 0.2626, 0.1362], ["O", 0.2404, 0.6809, 0.1084], ["Sc", 0.2552, 0.129, 0.9204], ["Ba", 0.8161, 0.1122, 0.1991], ["Sc", 0.1847, 0.7334, 0.9572], ["O", 0.1095, 0.7243, 0.6563], ["Ba", 0.8454, 0.0243, 0.5531], ["Ba", 0.9961, 0.1785, 0.8213], ["Ba", 0.1516, 0.8067, 0.4565], ["O", 0.5404, 0.6412, 0.1803], ["Sc", 0.7199, 0.3482, 0.3791], ["O", 0.9112, 0.9327, 0.1405], ["Ba", 0.1849, 0.408, 0.9502], ["Ba", 0.0811, 0.0823, 0.3885], ["O", 0.6569, 0.2907, 0.2522], ["Ba", 0.4332, 0.8605, 0.8673], ["O", 0.9041, 0.5916, 0.7727], ["O", 0.3733, 0.7017, 0.4129], ["Ba", 0.8903, 0.8179, 0.3208], ["O", 0.0798, 0.8633, 0.9656], ["O", 0.7224, 0.991, 0.3566], ["O", 0.1396, 0.4947, 0.7417], ["O", 0.8351, 0.2477, 0.4632], ["Ba", 0.751, 0.7449, 0.8057], ["Ba", 0.5997, 0.6088, 0.3711], ["Sc", 0.964, 0.2543, 0.551], ["O", 0.0039, 0.1883, 0.2065], ["O", 0.4781, 0.1633, 0.2295], ["Sc", 0.9779, 0.2734, 0.0573], ["Sc", 0.7271, 0.2645, 0.9395], ["Ba", 0.9249, 0.5715, 0.0113], ["O", 0.9968, 0.111, 0.621], ["O", 0.8915, 0.3981, 0.1126], ["Ba", 0.5976, 0.5368, 0.8355], ["Ba", 0.4105, 0.5364, 0.1011], ["O", 0.9409, 0.3484, 0.6676], ["O", 0.0976, 0.6313, 0.9144], ["O", 0.7297, 0.1748, 0.8254], ["Sc", 0.6213, 0.8929, 0.3383], ["O", 0.7694, 0.4734, 0.3204], ["O", 0.433, 0.9951, 0.714], ["O", 0.7043, 0.615, 0.9693], ["O", 0.7647, 0.393, 0.8301], ["O", 0.981, 0.9343, 0.4285], ["Ba", 0.7101, 0.3008, 0.6598], ["O", 0.4103, 0.3379, 0.0831], ["Ba", 0.9744, 0.3929, 0.2872], ["Ba", 0.3696, 0.0264, 0.3513], ["O", 0.7931, 0.9242, 0.7238], ["Ba", 0.6645, 0.7671, 0.095], ["O", 0.6517, 0.1612, 0.0515], ["Ba", 0.3028, 0.5921, 0.7263], ["O", 0.3612, 0.2302, 0.8937], ["O", 0.3714, 0.1994, 0.45], ["O", 0.0787, 0.294, 0.4618], ["Ba", 0.3631, 0.7951, 0.2155], ["O", 0.6031, 0.9285, 0.9374], ["O", 0.872, 0.1968, 0.0014], ["Ba", 0.2782, 0.1105, 0.6173], ["O", 0.1276, 0.1963, 0.9963], ["O", 0.1295, 0.4638, 0.1639], ["O", 0.3604, 0.4815, 0.2943], ["O", 0.9924, 0.3775, 0.9116], ["Sc", 0.9633, 0.8157, 0.0576], ["O", 0.6066, 0.3941, 0.4762], ["O", 0.846, 0.7827, 0.9809], ["Ba", 0.6981, 0.4736, 0.1232], ["O", 0.5142, 0.9046, 0.2221], ["O", 0.1825, 0.0895, 0.7979], ["Ba", 0.1175, 0.0079, 0.1077], ["O", 0.999, 0.6901, 0.1658], ["O", 0.5227, 0.9121, 0.4605], ["Sc", 0.4486, 0.3518, 0.9161], ["O", 0.6069, 0.1498, 0.6078], ["Sc", 0.309, 0.5724, 0.4036], ["Ba", 0.1225, 0.9114, 0.7302], ["O", 0.3009, 0.4963, 0.5466]]}, "run_times": ["r²SCAN and HSE06 on the channel's crystal in our DFT code (4 atoms): 11 s on 16 vCPUs (Intel Xeon).", "melt and quench of the insulator on the channel with PET-MAD, 10 runs (276 atoms): 623 to 1,453 s each on 16 vCPUs (AMD EPYC, Intel Xeon).", "r²SCAN relaxation of the stack in our DFT code, 10 runs (366 atoms): 510 to 2,183 s each on 16 vCPUs (AMD EPYC, Intel Xeon).", "melt, quench and vibrations of the glass with PET-MAD, on its energy's gradient, 6 runs (99 atoms): 2,671 to 3,011 s each on 4 vCPUs (AMD EPYC).", "r²SCAN relaxation of the glass in our DFT code, 6 runs (99 atoms): 139 to 672 s each on 16 vCPUs (AMD EPYC, Intel Xeon).", "levels of the glass in our DFT code, once with HSE06 and twice with dielectric-dependent PBE0, 6 runs (99 atoms): 360 to 432 s each on 16 vCPUs (AMD EPYC)."]}